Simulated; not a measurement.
{"formula": "MgNi3C", "space_group": "Pm-3m", "property": "relaxed structure and ground state", "method": {"name": "r²SCAN", "program": "VASP 6.6.1", "in_general": "The crystal is relaxed with density functional theory in VASP, a plane-wave PAW code, using r²SCAN, a meta-GGA functional, with spin. DFT starts from a learned potential's guess (PET-MAD or PET-OMat) where that lies near the starting structure, and from the starting structure too where the guess goes far. A few collinear magnetic orders are tried wherever a moment survives, and the relaxation keeps the starting symmetry unless such an order lowers it. All this is at 0 K, for perfectly ordered crystals, without zero-point energy, spin–orbit coupling, a Hubbard U or long-range dispersion forces. VASP gives the energies, forces and stresses, and our own optimiser moves the atoms and the cell, with the stress corrected for the finite cutoff.", "caveats": ["In our tests r²SCAN made most magnetic metals' net moments too large, a few by over half. A weak moment can be several times too large, and even a large one may not be real."]}, "notes": ["In our tests r²SCAN made most magnetic metals' net moments too large, a few by over half. A weak moment can be several times too large, and even a large one may not be real."], "caution": "Some of these results are doubtful; see the notes after them.", "values": {"volume_Å3_per_atom": 10.82, "density_g_per_cm3": 6.52, "formation_energy_eV_per_atom": -0.109, "cohesive_energy_eV_per_atom": 4.75, "band_gap_eV": 0.0, "magnetic_order": "ferromagnetic", "net_spin_moment_μB_per_formula_unit": 0.49, "largest_atomic_spin_moment_μB": 0.15}, "structure": {"cell": {"a": 3.782}, "sites": [["Mg", "1a", 0, 0, 0], ["Ni", "3c", 0, 0.5, 0.5], ["C", "1b", 0.5, 0.5, 0.5]], "relaxed_in": "r²SCAN", "starting_structure": "a calculated one from the Materials Project", "before_relaxation": {"space_group": "Pm-3m", "cell": {"a": 3.784}, "sites": [["Mg", "1a", 0, 0, 0], ["Ni", "3c", 0, 0.5, 0.5], ["C", "1b", 0.5, 0.5, 0.5]]}}, "notes_on_the_results": {"notes": ["Relaxed MgNi₃C: space group Pm-3m, 5 atoms in the primitive cell, 10.82 Å³ per atom, 6.52 g/cm³", "Neighbours: Mg has 12 Ni at 2.67 Å [cuboctahedron]. Ni has 2 C at 1.89 Å (180° apart), 4 Mg at 2.67 Å and 8 Ni at 2.67 Å. C has 6 Ni at 1.89 Å [CNi₆ octahedron]. The shortest Mg–Mg distance is 3.78 Å.", "Formation energy: −0.109 eV per atom, from hcp Mg (space group P6_3/mmc), ferromagnetic fcc Ni (space group Fm-3m) and graphite (space group P6_3/mmc).", "Magnetism: undecided, since the lowest states are too close to rank with confidence. One has no moments, and the results here are for another, which is ferromagnetic, with a net moment of 0.49 μB per formula unit (μ₀M = 0.105 T). The moments within atomic spheres, whose radii are about 0.4 of each atom's shortest bond and so grow with it, are Ni 0.15, C 0.04 μB. DFT often gives a metal weak moments that the real one lacks, so these may not be real.", "This is the lowest state found from seven collinear starts. On the structure relaxed from parallel spins, rougher runs with fewer k-points give the states these energies in meV per Ni: parallel, 0; no moments, +3.5. With the full k-points, and relaxed only where that promised a gain, the best other state lies 1.1 meV per Ni higher.", "Band gap (r²SCAN): none, so it is a metal. The density of states at the Fermi level, averaged over about 0.1 eV, is 0.96 per eV per atom. Its spin polarisation is 65%, in favour of the minority spin."]}, "run_times": {"this_calculation": ["VASP, r²SCAN single point, 11 runs: from 27 s (5 atoms, 500 k-points, light settings) to 23 min (5 atoms, 500 k-points, spin-polarised, light settings) on 4 vCPUs, summing to 49 min.", "The learned potential PET-OMat, finite-difference Hessian to precondition DFT's relaxation (5 atoms): 9 s on 4 vCPUs (AMD EPYC).", "VASP, r²SCAN relaxation (5 atoms, 500 k-points, spin-polarised, 2 steps): 3.2 min on 4 vCPUs (Intel Xeon).", "VASP, r²SCAN single point with band energies (5 atoms, 864 k-points, bands at 85 k-points, spin-polarised): 5.0 min on 4 vCPUs (Intel Xeon).", "Together these used 3.8 vCPU-hours."]}}